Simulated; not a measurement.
{"material": "amorphous SiO₂/largely crystalline HfO₂ with an oxide layer of 50% Tl and 50% Y", "family": "dipole layers between amorphous silica and largely crystalline hafnia", "design": {"dopant": "Y", "codopant": "Tl", "share": 50}, "added_cations_1e14_per_cm2": {"Tl": 3.63, "Y": 3.63}, "method": "Learned potentials made this structure. NEP89 quenched the two films, and PET-MAD relaxed them, and then, with every mass set to 25 u, melted the middle of the stack at 5000 K, held it at 3200 K for 4.5 ps, cooled it to 1400 K in 9 ps and then to 100 K, and relaxed it. r²SCAN at 500 eV (PAW, Γ point, dipole correction) then relaxed it for up to 12 steps, towards 0.12 eV/Å. Atoms tagged 0 stayed where the potentials put them, and those tagged 2 moved as one body. The undoped stacks' and crystalline oxides' values were calculated beforehand in the DFT code, with the same PAW files. A threshold shift is the vacuum step of a blank, which is the same stack with a layer of HfO₂, less this stack's.", "check_against_measurements": "This method missed its check: for six elements, differences between mean shifts were 0.32 V off, where 0.25 was allowed and predicting no change gives 0.44. That supports a large change's direction, and not its size. The other quantities are unchecked. No measured shift was compared for Tl. Measured with Y alone, in other stacks: −0.14 V for 0.1 nm of its oxide, and −0.22 V for 0.7 nm (Zheng et al., IEEE Transactions on Electron Devices, 2022).", "limits": "There is no silicon channel, gate metal or fixed charge, and the layer was put at the interface by hand. The potentials have no explicit long-range electrostatics. PET-MAD's energies favour large dipoles more than r²SCAN's do, so it probably exaggerates differences between layers. The slab's free faces can set its gap. The melt's height is fixed by an assumed volume for each oxide, which the added thickness mostly repeats.", "note": "This is one small glass. Its step scatters from glass to glass by 0.6 to 1.2 V, depending on the layer, so only the mean of many is a prediction. A state's shares are as the DFT code divides it among the atoms, and another division would give other shares.", "zero_of_the_shifts": "The blank only adds HfO₂ to HfO₂, which should shift nothing, yet its vacuum step lies 0.26 ± 0.05 V from that of the stack with no layer, for an unknown cause. So the zero of these shifts is unsure by about that much, and those from the blank were mostly more negative than the measured ones.", "threshold_shift_of_all_cells_V": {"mean": -0.823, "standard_error": 0.08, "cells": 124, "mean_from_the_stack_with_no_layer": -0.56}, "r2SCAN": {"vacuum_step_hafnia_less_silica_eV": 1.567, "slab_gap_eV": 1.772, "highest_filled_state_shares": {"O": 0.65, "Si": 0.0, "Hf": 0.02, "Y": 0.03, "Tl": 0.3}, "lowest_empty_state_shares": {"O": 0.31, "Si": 0.03, "Hf": 0.0, "Y": 0.0, "Tl": 0.66}, "threshold_shift_V": -3.185, "largest_force_left_eV_per_angstrom": 0.076, "dopants": {"Tl": {"effective_coordination_number": 5.2, "oxygen_bond_angstrom": 2.83, "share_of_its_oxygens_on_Si": 0.42, "share_of_its_oxygens_on_Hf": 0.58}, "Y": {"effective_coordination_number": 4.5, "oxygen_bond_angstrom": 2.239, "share_of_its_oxygens_on_Si": 0.47, "share_of_its_oxygens_on_Hf": 0.53}}, "Si_O_Si_bridges": 43, "oxygens_on_one_Si": 10, "O_O_bonds": 0}, "structure_from_the_learned_potentials": {"cell_angstrom": [10.5, 10.5, 30.0], "elements": "O O O O O O Si Si O Si Si O Si Si O O O Si O O O O O Si O Si O O O O O O Si O O Si Si Si O Si O O O O Si O O O Si O O Si Si Si O Si O O O Si O Si O O O Si O O O Si O O O Hf O Hf O O Hf O O O O O Hf Hf O O O O O O Hf O Hf O O O O Hf O O O O O O Hf Hf Hf Hf O O Hf O O O Hf Hf O O O Hf O O O Hf Hf Hf O Hf O O O Hf Hf O O Hf O O O O O Hf Y O Y O Tl Y O O Tl Tl O O O O Y Tl", "tags": "0100101101011100000011111000011001011101100101010000111000100011111111112112211222121222121121121111222111121211222221222121222221211211121121111111111111111111", "positions_angstrom": [[6.141, 8.973, 7.725], [8.527, 3.408, 15.713], [9.391, 1.949, 9.485], [10.166, 5.298, 6.679], [1.277, 7.638, 10.044], [6.963, 2.756, 8.838], [8.32, 3.221, 9.624], [9.754, 1.001, 12.87], [1.742, 6.793, 5.907], [3.968, 10.165, 10.908], [8.683, 5.002, 7.285], [8.911, 0.429, 11.561], [7.843, 3.2, 14.304], [1.323, 3.273, 12.634], [5.403, 3.307, 6.88], [3.148, 7.397, 8.084], [1.824, 9.548, 8.408], [3.17, 6.574, 6.679], [3.683, 3.306, 8.858], [4.172, 9.455, 9.475], [5.278, 9.972, 11.766], [6.307, 2.629, 14.417], [6.532, 5.855, 11.197], [3.621, 2.933, 10.512], [3.846, 6.59, 10.759], [0.199, 6.823, 6.43], [8.494, 9.266, 7.001], [4.538, 7.1, 5.951], [6.724, 8.22, 5.43], [2.26, 3.412, 11.251], [2.768, 9.138, 11.512], [7.877, 6.436, 7.064], [0.592, 8.653, 8.995], [0.45, 4.629, 12.789], [10.077, 9.801, 9.479], [9.012, 0.391, 9.997], [0.074, 6.223, 12.799], [5.437, 9.402, 13.322], [7.638, 0.006, 9.24], [7.873, 5.144, 11.915], [2.591, 9.808, 15.727], [3.407, 5.007, 6.931], [8.854, 4.558, 8.859], [1.623, 6.86, 12.334], [5.357, 8.448, 6.368], [7.665, 4.603, 13.42], [4.016, 9.436, 6.71], [0.469, 1.943, 12.29], [8.147, 7.855, 6.219], [7.968, 3.675, 6.6], [6.979, 1.038, 6.892], [7.304, 10.127, 7.713], [1.799, 3.344, 15.634], [5.113, 5.518, 10.454], [5.11, 0.244, 14.206], [4.506, 4.257, 7.847], [0.11, 7.644, 7.832], [5.345, 5.358, 8.76], [6.924, 8.895, 13.553], [3.329, 9.028, 8.159], [9.567, 7.525, 5.451], [6.842, 2.643, 7.228], [8.1, 3.719, 11.108], [7.216, 0.534, 15.788], [10.325, 7.236, 14.01], [5.886, 1.245, 15.207], [4.751, 4.001, 11.011], [2.145, 3.068, 14.013], [3.697, 1.299, 10.681], [2.495, 7.516, 11.128], [9.174, 6.149, 11.863], [10.274, 10.216, 13.663], [10.418, 3.636, 24.568], [4.887, 3.522, 17.369], [0.291, 7.842, 20.103], [10.416, 10.327, 23.043], [5.166, 9.208, 22.755], [5.735, 7.346, 18.598], [5.285, 6.263, 20.353], [5.165, 6.486, 22.556], [5.167, 3.957, 22.746], [6.914, 3.637, 24.566], [1.398, 10.01, 18.568], [8.666, 9.212, 22.75], [5.042, 1.105, 20.238], [6.916, 5.075, 23.036], [10.418, 6.443, 24.508], [10.414, 1.193, 24.52], [6.908, 10.334, 20.926], [1.665, 9.207, 22.751], [6.786, 2.804, 17.75], [7.035, 5.19, 20.936], [1.665, 7.734, 24.14], [5.727, 5.113, 16.358], [1.359, 6.114, 16.617], [8.667, 3.962, 22.754], [0.69, 4.52, 15.699], [8.388, 10.452, 18.775], [10.4, 0.018, 20.914], [6.825, 9.056, 19.311], [5.174, 1.236, 22.559], [8.666, 6.489, 22.553], [3.413, 8.883, 24.57], [8.326, 5.451, 18.681], [3.48, 5.29, 20.917], [5.518, 4.743, 18.989], [7.392, 3.733, 19.383], [1.666, 2.488, 24.144], [8.768, 6.629, 20.363], [5.165, 7.736, 24.143], [5.253, 10.238, 18.843], [1.333, 2.035, 16.441], [10.418, 5.073, 23.037], [3.416, 6.44, 24.512], [1.67, 6.484, 22.554], [10.414, 8.884, 24.567], [3.416, 10.321, 23.042], [10.081, 9.074, 18.032], [6.915, 6.443, 24.511], [6.916, 8.885, 24.568], [8.667, 1.242, 22.559], [1.736, 9.385, 20.406], [1.668, 3.955, 22.75], [6.784, 2.25, 20.562], [3.417, 3.634, 24.567], [3.417, 5.073, 23.037], [8.665, 7.739, 24.138], [5.168, 2.489, 24.141], [3.418, 1.192, 24.511], [8.62, 1.037, 20.447], [1.662, 1.235, 22.562], [6.901, 7.658, 20.776], [9.111, 2.557, 19.257], [6.916, 10.327, 23.044], [6.955, 6.294, 17.345], [1.892, 5.671, 18.462], [2.601, 6.948, 15.392], [8.666, 2.489, 24.145], [2.992, 7.844, 20.265], [10.38, 5.348, 20.891], [6.92, 1.194, 24.519], [3.339, 0.09, 20.916], [8.72, 2.032, 13.549], [1.728, 6.247, 20.311], [1.913, 8.653, 14.16], [8.513, 7.963, 18.822], [8.638, 8.959, 14.838], [9.677, 10.164, 16.49], [1.551, 2.652, 20.222], [8.715, 1.654, 16.97], [3.146, 3.972, 16.338], [4.048, 2.272, 18.941], [1.09, 2.678, 8.025], [4.566, 8.394, 16.179], [0.105, 7.581, 16.906], [4.212, 8.378, 13.629], [7.63, 7.597, 16.172], [4.749, 1.699, 16.306], [2.852, 0.708, 17.193], [4.483, 5.471, 14.18]]}, "structure_after_r2SCAN": {"cell_angstrom": [10.5, 10.5, 30.0], "elements": "O O O O O O Si Si O Si Si O Si Si O O O Si O O O O O Si O Si O O O O O O Si O O Si Si Si O Si O O O O Si O O O Si O O Si Si Si O Si O O O Si O Si O O O Si O O O Si O O O Hf O Hf O O Hf O O O O O Hf Hf O O O O O O Hf O Hf O O O O Hf O O O O O O Hf Hf Hf Hf O O Hf O O O Hf Hf O O O Hf O O O Hf Hf Hf O Hf O O O Hf Hf O O Hf O O O O O Hf Y O Y O Tl Y O O Tl Tl O O O O Y Tl", "tags": "0100101101011100000011111000011001011101100101010000111000100011111111112112211222121222121121121111222111121211222221222121222221211211121121111111111111111111", "positions_angstrom": [[6.141, 8.973, 7.725], [8.448, 3.203, 15.758], [9.391, 1.949, 9.485], [10.166, 5.298, 6.679], [1.27, 7.628, 10.033], [6.963, 2.756, 8.838], [8.322, 3.231, 9.63], [9.674, 0.986, 12.924], [1.742, 6.793, 5.907], [3.918, 10.162, 10.911], [8.683, 5.002, 7.285], [8.919, 0.384, 11.566], [7.737, 3.108, 14.352], [1.31, 3.236, 12.701], [5.403, 3.307, 6.88], [3.148, 7.397, 8.084], [1.824, 9.548, 8.408], [3.17, 6.574, 6.679], [3.683, 3.306, 8.858], [4.172, 9.455, 9.475], [5.194, 9.973, 11.812], [6.186, 2.573, 14.46], [6.512, 5.823, 11.228], [3.593, 2.94, 10.521], [3.822, 6.6, 10.771], [0.199, 6.823, 6.43], [8.494, 9.266, 7.001], [4.538, 7.1, 5.951], [6.724, 8.22, 5.43], [2.232, 3.35, 11.296], [2.692, 9.167, 11.432], [7.877, 6.436, 7.064], [0.592, 8.653, 8.995], [0.464, 4.608, 12.84], [10.077, 9.801, 9.479], [9.004, 0.393, 10.012], [0.049, 6.191, 12.853], [5.254, 9.374, 13.373], [7.638, 0.006, 9.24], [7.834, 5.094, 11.978], [2.664, 9.559, 16.033], [3.407, 5.007, 6.931], [8.854, 4.558, 8.859], [1.565, 6.86, 12.346], [5.357, 8.448, 6.368], [7.596, 4.526, 13.466], [4.016, 9.436, 6.71], [0.406, 1.932, 12.376], [8.147, 7.855, 6.219], [7.968, 3.675, 6.6], [6.979, 1.038, 6.892], [7.304, 10.127, 7.713], [1.832, 3.222, 15.703], [5.09, 5.526, 10.474], [4.937, 0.228, 14.238], [4.506, 4.257, 7.847], [0.11, 7.644, 7.832], [5.345, 5.358, 8.76], [6.718, 8.818, 13.636], [3.329, 9.028, 8.159], [9.567, 7.525, 5.451], [6.842, 2.643, 7.228], [8.083, 3.704, 11.115], [7.058, 0.448, 15.816], [10.295, 7.19, 14.069], [5.735, 1.196, 15.255], [4.716, 4.008, 11.014], [2.161, 3.017, 14.058], [3.658, 1.294, 10.616], [2.459, 7.528, 11.174], [9.138, 6.09, 11.931], [10.127, 10.22, 13.768], [10.28, 3.606, 24.706], [4.831, 3.454, 17.517], [0.04, 7.804, 20.2], [10.279, 10.296, 23.181], [5.029, 9.178, 22.894], [5.632, 7.24, 18.723], [5.203, 6.16, 20.483], [5.028, 6.456, 22.695], [5.03, 3.926, 22.885], [6.777, 3.607, 24.704], [1.187, 9.977, 18.689], [8.529, 9.181, 22.888], [4.917, 1.025, 20.39], [6.779, 5.045, 23.175], [10.281, 6.412, 24.646], [10.277, 1.163, 24.658], [6.743, 10.271, 21.047], [1.528, 9.176, 22.889], [6.693, 2.685, 17.893], [6.927, 5.12, 21.067], [1.528, 7.704, 24.278], [5.754, 5.022, 16.542], [1.373, 5.896, 16.771], [8.53, 3.931, 22.892], [0.652, 4.331, 15.819], [8.256, 10.338, 18.923], [10.241, -0.026, 21.065], [6.685, 8.985, 19.439], [5.037, 1.205, 22.697], [8.529, 6.458, 22.692], [3.276, 8.852, 24.708], [8.255, 5.342, 18.828], [3.356, 5.298, 21.046], [5.384, 4.605, 19.166], [7.283, 3.652, 19.536], [1.529, 2.457, 24.283], [8.681, 6.589, 20.484], [5.028, 7.705, 24.281], [5.1, 10.157, 18.954], [1.498, 1.867, 16.473], [10.281, 5.043, 23.175], [3.28, 6.409, 24.65], [1.533, 6.453, 22.692], [10.277, 8.853, 24.705], [3.279, 10.29, 23.18], [9.964, 8.898, 18.102], [6.778, 6.413, 24.649], [6.779, 8.854, 24.707], [8.53, 1.211, 22.697], [1.536, 9.413, 20.544], [1.531, 3.924, 22.888], [6.653, 2.183, 20.698], [3.28, 3.604, 24.705], [3.28, 5.042, 23.175], [8.528, 7.708, 24.277], [5.03, 2.459, 24.279], [3.282, 1.162, 24.65], [8.476, 0.95, 20.589], [1.525, 1.204, 22.7], [6.819, 7.602, 20.893], [8.989, 2.459, 19.402], [6.779, 10.296, 23.182], [6.989, 6.276, 17.467], [1.798, 5.519, 18.651], [2.599, 6.753, 15.524], [8.529, 2.458, 24.284], [2.737, 7.861, 20.348], [10.251, 5.304, 21.025], [6.783, 1.164, 24.657], [3.187, 0.054, 21.025], [8.556, 1.996, 13.477], [1.596, 6.23, 20.461], [1.862, 8.494, 14.448], [8.303, 7.823, 18.785], [8.491, 8.921, 14.865], [9.488, 10.002, 16.586], [1.381, 2.721, 20.291], [8.514, 1.503, 17.114], [3.12, 3.983, 16.406], [3.949, 2.177, 19.048], [1.295, 1.877, 8.241], [4.638, 8.224, 16.244], [0.198, 7.447, 17.039], [3.992, 8.38, 13.602], [7.725, 7.372, 16.128], [4.653, 1.651, 16.392], [2.878, 0.547, 17.447], [4.512, 5.319, 14.348]]}, "run_times": ["melt and quench of 2 cells with the learned potential PET-MAD, 64 runs (160 atoms): 2,143 to 5,660 s each on 4 vCPUs (AMD EPYC, Intel Xeon).", "r²SCAN relaxation, 124 runs (160 atoms): 97 to 1,588 s each on 16 vCPUs (AMD EPYC, Intel Xeon).", "HSE06 single point, 4 runs (160 atoms): 531 to 1,010 s each on 16 vCPUs (AMD EPYC, Intel Xeon)."]}